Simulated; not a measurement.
{"formula": "Ba2Pd4ZnGe3", "space_group": "P-4m2", "property": "orbital make-up of the electronic states", "method": {"name": "r²SCAN, with Löwdin's projections of the states", "program": "our DFT code", "known_error": "In our tests on 61 crystals, our DFT code and VASP agreed within 0.05 eV on a centre and 1 point on a share nine times in ten, but another choice of orbitals often changes a share by 10 to 60% of itself, and typically moves a centre by 0.1 eV, or by 0.3 for an early metal's d and 0.7 for a metal's p."}, "notes": ["Our DFT code projects the states on free atoms' orbitals, made orthogonal by Löwdin's method, and our own script averages over energy, so counts and shares are approximate.", "A shell's centre is the mean energy of the middle 80% of its filled states, over all its element's atoms, and its marks are the means around their 10% and 90% points. Its count includes its share of the bonds, so a formally empty shell has one too.", "In our tests against measurement (in arXiv:1505.05245 and arXiv:2007.11150), r²SCAN put the d states of Zn and Cd 1.6 to 3.2 eV too high.", "Energies are from the Fermi level, and states are counted down to −12 eV, or −17 for Ba 5p, Zn 3d, Ge 4s and Ge 4p. A shell may have gaps between its marks, so its centre is a mean and needn't be a level. Weight in a distant band can pull a mark far out, and the centre too.", "Densities of states are of both spins, and are converged to about 5%, except beside narrow peaks and in dips. Those at the Fermi level are averaged over about 0.1 eV, so beside a steep edge they take in its tail.", "The rest of the states lies in shells that aren't named, such as most elements' outer s, or in no orbital, as between the atoms. Most metals' empty p shells aren't projected on, so their neighbours' counts and shares take in part of that weight.", "The empty d shell of Ba is projected on for the shares, and not for the counts.", "The d shell of Ba is wide enough to take in part of the neighbours' states, so its weight at the Fermi level can be too high.", "These states are calculated without spin–orbit coupling, which would split Ba 5p."], "structure": {"cell": {"a": 4.517, "c": 10.293}, "sites": [["Ba", "2g", 0, 0.5, 0.2525], ["Pd", "1a", 0, 0, 0], ["Pd", "1b", 0.5, 0.5, 0], ["Pd", "2g", 0, 0.5, 0.6242], ["Zn", "1c", 0.5, 0.5, 0.5], ["Ge", "1d", 0, 0, 0.5], ["Ge", "2g", 0, 0.5, 0.8831]], "relaxed_in": "r²SCAN", "starting_structure": "a calculated one from the Alexandria database"}, "values": {"filled_shells": {"Ba 5p": {"electrons_per_atom": 6.0, "centre_eV": -13.3, "lower_mark_eV": -13.5, "upper_mark_eV": -12.0}, "Pd 4d": {"electrons_per_atom": 9.4, "centre_eV": -3.26, "lower_mark_eV": -4.5, "upper_mark_eV": -2.0}, "Zn 3d": {"electrons_per_atom": 10.0, "centre_eV": -7.38, "lower_mark_eV": -7.4, "upper_mark_eV": -7.2}, "Ge 4s": {"electrons_per_atom": 1.6, "centre_eV": -8.52, "lower_mark_eV": -9.5, "upper_mark_eV": -2.8}, "Ge 4p": {"electrons_per_atom": 3.1, "centre_eV": -2.75, "lower_mark_eV": -5.2, "upper_mark_eV": -0.3}}, "states_at_the_fermi_level_per_eV_per_atom": 0.56, "mean_states_per_eV_per_atom_in_ranges_from_the_fermi_level": {"−1.5 to 0 eV": 0.47, "−0.3 to 0 eV": 0.53, "0 to 0.3 eV": 0.56, "0 to 1.5 eV": 0.46}, "shares_at_the_fermi_level_percent": {"Ge 4p": 44, "Ba 5d": 21, "Pd 4d": 21, "Ge 4s": 2, "the rest": 11}, "states_at_the_fermi_level_per_eV_per_atom_of_its_element": {"Ba 5d": 0.6, "Pd 4d": 0.3, "Zn 3d": 0.009, "Ge 4s": 0.044, "Ge 4p": 0.83}}, "ground_state": {"method": "r²SCAN", "program": "our DFT code", "energy_above_hull_meV_per_atom": 64, "magnetic_order": "none"}, "notes_on_the_results": {"notes": ["Within 1.5 eV of the Fermi level the density of states, per eV and atom and averaged over about 0.1 eV, is highest (0.59) at −0.85 eV. Within 1.5 eV of the Fermi level it is lowest (0.31) at −1.35 eV."]}, "run_times": {"this_property": ["Our DFT code, r²SCAN single point with density of states, 2 runs (10 atoms, 256 k-points, 1,575-point k-mesh for the density of states): 32 to 38 s each on 16 vCPUs (AMD EPYC).", "Of these, the runs added for the analysis of the shells (methods run: r²SCAN) used 8.5 vCPU-minutes.", "Of these, the runs added for the analysis of the Fermi level (methods run: r²SCAN) used 10 vCPU-minutes.", "A calculation may also rest on runs that weren't added for it."]}}